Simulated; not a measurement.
{"formula": "Ca5Ga2As6", "space_group": "Pbam", "property": "electronic permittivity and Born charges", "method": {"name": "HSE06 perturbation theory, with the ions held, on the structure from r²SCAN", "program": "dft", "known_error": "In our tests of HSE06 on 19 crystals without moments, the electronic permittivity was typically 2% from the measured one, and at worst 35% too low."}, "notes": ["The structure's stability wasn't tested in HSE06."], "caution": "Some of these results are doubtful; see the notes after them.", "values": {"electronic_permittivity": null, "refractive_index": null, "principal_refractive_indices": null, "birefringence": null, "reflectance_below_the_gap": null, "electronic_polarisability_Å3_per_formula_unit": null, "electronic_permittivity_tensor": null, "born_charges_e": null}, "structure": {"cell": {"a": 11.38, "b": 13.171, "c": 4.144}, "sites": [["Ca", "2a", 0, 0, 0], ["Ca", "4g", 0.0888, 0.2518, 0], ["Ca", "4g", 0.175, 0.5145, 0], ["Ga", "4h", 0.1723, 0.7121, 0.5], ["As", "4g", 0.1613, 0.8185, 0], ["As", "4h", 0.019, 0.407, 0.5], ["As", "4h", 0.1561, 0.0976, 0.5]], "relaxed_in": "r²SCAN", "starting_structure": "a measured one from the Crystallography Open Database"}, "ground_state": {"method": "r²SCAN", "program": "dft", "energy_above_hull_meV_per_atom": 0, "magnetic_order": "none"}, "notes_on_the_results": {"notes": ["The numbers that follow are only as calculated, and are too unsure to count as results. The response to a field didn't converge with the k-points of our usual mesh, and no finer one was run.", "Electronic permittivity ε∞, with the ions held: 8.72 along a, 9.71 along b and 9.16 along c, with a mean of 9.20. Well below the gap and above the vibrations, the mean gives a refractive index of 3.033, and the birefringence is 0.164.", "Born charges in e, as means over directions, with their range over an element's sites: Ca +2.16 to +2.66, Ga +2.10, As −3.12 to −2.17.", "Where the gap without exact exchange is narrow or closed, as it is here, HSE06's electronic permittivity can be far off.", "The remaining notes are on the crystal's structure and ground state.", "In r²SCAN, a gap as narrow as this crystal's is often half the real one, or less."]}, "run_times": {"this_property": ["HSE06 single point (26 atoms, 12 k-points): 40 s on 16 vCPUs (AMD EPYC).", "HSE06 DFPT permittivity and Born charges with their ground state (26 atoms, 12 k-points): 37 min on 32 vCPUs (AMD EPYC).", "Together these used 20 vCPU-hours."]}}